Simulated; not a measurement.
{"formula": "Cs4PtP2S8", "space_group": "P-1", "property": "band gap under pressure", "method": {"name": "r²SCAN+rVV10, from cells of slightly less and more volume with the shape and atoms relaxed, at 0 K", "program": "dft", "known_error": "In our tests of r²SCAN on nine mostly stiff crystals without moments, the gap's dE/d ln V was on average 1.0 eV from the measured one and its dE/dP 7 meV per GPa, though a soft crystal's error per GPa can be many times that."}, "notes": ["The slopes leave out spin–orbit coupling, which can change them.", "The remaining notes are on the crystal's structure and ground state.", "The gap in r²SCAN+rVV10 is typically 20 to 30% too narrow, by our tests."], "caution": "Some of these results are doubtful; see the notes after them.", "values": {"gap_slope_with_pressure_meV_per_GPa": 22.6, "gap_slope_with_log_volume_eV": -0.33, "least_direct_gap_slope_with_log_volume_eV": -0.72, "hydrostatic_bulk_modulus_GPa": 14.6}, "structure": {"cell": {"a": 6.961, "b": 7.222, "c": 9.478, "alpha": 88.51, "beta": 72.32, "gamma": 83}, "sites": [["Cs", "2i", 0.2999, 0.299, 0.1236], ["Cs", "2i", 0.2913, 0.7557, 0.48], ["Pt", "1a", 0, 0, 0], ["P", "2i", 0.1557, 0.2593, 0.7299], ["S", "2i", 0.1389, 0.8014, 0.1517], ["S", "2i", 0.2085, 0.2534, 0.5096], ["S", "2i", 0.2249, 0.4946, 0.7998], ["S", "2i", 0.299, 1.0209, 0.8068]], "relaxed_in": "r²SCAN+rVV10", "starting_structure": "a guess, made by putting other elements into another crystal's structure, and relaxing or resizing it with learned potentials"}, "ground_state": {"method": "r²SCAN+rVV10", "program": "dft", "energy_above_hull_meV_per_atom": 0, "band_gap_eV": 2.39, "band_gap_with_spin_orbit_eV": 2.33, "magnetic_order": "none"}, "notes_on_the_results": {"notes": ["With 2% less and more volume (steps of 0.02 in ln V), and the shape and atoms relaxed, the pressure changes by +0.31 and −0.27 GPa, which is a bulk modulus of 14.6 GPa. Each 1% of volume changes a by 0.33%, b by 0.35% and c by 0.26%, and the angles too.", "The r²SCAN+rVV10 gap changes by +8 meV when squeezed and by −6 meV when stretched, so dE/d ln V is −0.33 eV and dE/dP is 22.6 meV per GPa.", "The least direct gap changes by +15 meV when squeezed and by −13 meV when stretched, so its dE/d ln V is −0.72 eV and its dE/dP is 49.2 meV per GPa.", "A slope of under 1 eV in the volume is within the method's error, so even its sign is unsure."]}, "run_times": {"this_property": ["r²SCAN+rVV10 relaxation in a fixed cell, 11 runs (15 atoms, 100 k-points): from 18 s (2 steps) to 81 s (4 steps) on 16 vCPUs (Intel Xeon), summing to 7.8 min.", "r²SCAN+rVV10 single point with band energies, 3 runs (15 atoms, 24 k-points): from 13 s (bands at 48 k-points) to 13 s (bands at 52 k-points) on 16 vCPUs (Intel Xeon), summing to 39 s.", "Together these used 2.2 vCPU-hours."]}}